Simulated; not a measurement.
{"formula": "ZnS", "space_group": "P6_3mc", "property": "pair of antisites", "of": {"defect": "S and Zn on each other's sites", "ends_as": "another defect, in which an exchanged atom lies far from the site that it was given", "charge": 0}, "method": {"name": "r²SCAN supercell, relaxed in a fixed cell", "program": "dft", "known_error": "It wasn't checked against measurement; in seven tests a larger cell changed it by up to 0.34 eV, and may change it by more where the two atoms aren't neighbours or leave their sites."}, "notes": ["Two nearby atoms of unlike elements, from among S and Zn, were exchanged in a supercell of 112 atoms that repeats every 10.1 Å, and all atoms were relaxed in the fixed cell.", "Only the neutral defect was calculated, though in a crystal with a gap a charged one may cost less.", "An element's sites are numbered in the order in which the structure lists them.", "The remaining notes are on the crystal's structure and ground state.", "The gap in r²SCAN is typically 20 to 30% too narrow, by our tests."], "caution": "Some of these results are doubtful; see the notes after them.", "structure": {"cell": {"a": 3.81, "c": 24.913}, "sites": [["Zn", "2a", 0, 0, 0], ["Zn", "2b", "1/3", "2/3", 0.1249], ["Zn", "2b", "1/3", "2/3", 0.3751], ["Zn", "2b", "1/3", "2/3", 0.75], ["S", "2a", 0, 0, 0.0937], ["S", "2b", "1/3", "2/3", 0.2186], ["S", "2b", "1/3", "2/3", 0.4688], ["S", "2b", "1/3", "2/3", 0.8438]], "relaxed_in": "r²SCAN", "starting_structure": "a measured one from the Crystallography Open Database"}, "values": {"energy_to_exchange_two_nearby_atoms_eV": 7.37}, "ground_state": {"method": "r²SCAN", "program": "dft", "energy_above_hull_meV_per_atom": 0, "magnetic_order": "none"}, "notes_on_the_results": {"notes": ["The cheapest pair that stays exchanged is S1–Zn3 (5.87 Å), whose exchange takes 7.37 eV.", "The exchanged S ends 1.3 Å from the site that it was given, so the energy is that of what the swap turns into, and not of a plain pair of antisites. The distances that shorten by 0.4 Å or more, to under 3.6 Å, are 1 S–Zn from 3.81 to 2.24 Å, 1 S–Zn from 3.81 to 2.35 Å, 2 Zn–Zn from 3.81 to 3.04 Å, 2 S–Zn from 3.81 to 3.10 Å, 2 S–Zn from 3.81 to 3.18 Å, 2 S–Zn from 3.81 to 3.29 Å and 6 more, which may include new bonds. Besides, 2 Zn and 2 S move by 0.8 to 1.6 Å.", "The crystal's gap in r²SCAN is 2.72 eV, and the swap leaves 2.0 electrons in it, about 0.6 eV above the valence band, and 2.0 electrons in it, about 1.1 eV above the valence band. Its empty levels lie down to about 0.3 eV under the conduction band, and further filled levels lie up to about 0.2 eV above the valence band.", "A learned potential (PET-OMat) gave DFT its first guesses. It also pushed the atoms around this pair to look for other minima, and the lowest that it reached in that way led DFT to the form that counts. Also relaxed: S2–Zn3 (5.45 Å) from a pushed guess, 0.11 eV higher; S1–Zn3 (5.87 Å) from its first guess, 0.28 eV higher; S4–Zn4 (4.47 Å) from its first guess, 0.32 eV higher; S2–Zn3 (5.45 Å) from its first guess, 0.36 eV higher; S4–Zn4 (4.47 Å) from a pushed guess, 0.58 eV higher; S3–Zn3 (4.47 Å) from its first guess, 0.68 eV higher; S1–Zn4 (4.47 Å), 0.73 eV higher; S3–Zn3 (4.47 Å) from a pushed guess, 0.84 eV higher; S4–Zn1 (4.47 Å), 0.88 eV higher; S3–Zn2 (4.47 Å), 0.91 eV higher. S2–Zn3 (3.90 Å), S2–Zn4 (2.33 Å), S1–Zn2 (2.33 Å), S3–Zn1 (2.33 Å), S4–Zn3 (2.33 Å), S4–Zn4 (2.34 Å), S3–Zn3 (2.33 Å), S2–Zn2 (2.33 Å), S1–Zn1 (2.33 Å) and S2–Zn2 (4.47 Å) don't count, since on relaxing one of the two atoms goes back to its own site, or to another site of its element, or a like atom takes the site that it left. Further pairs were relaxed only with that potential, which can't rule out S2–Zn4 (4.47 Å), S3–Zn4 (5.88 Å), S4–Zn3 (4.47 Å) and 5 more."]}, "run_times": {"this_property": ["The learned potential PET-OMat, relaxations of a supercell with an antisite pair, 2 runs (112 atoms): 2.4 min (9 defect positions) and 2.9 min (16 defect positions) on 16 vCPUs.", "r²SCAN relaxation in a fixed cell, 25 runs (112 atoms, 4 k-points): from 57 s (7 steps) to 5.2 min (32 steps) on 16 vCPUs (AMD EPYC), summing to 48 min.", "r²SCAN single point, 48 runs (112 atoms): from 58 s to 1.8 min (both of those: 4 k-points, spin-polarised) on 16 vCPUs (AMD EPYC), summing to 56 min.", "r²SCAN single point, 2 runs (16 atoms): 14 s (28 k-points) and 26 s (63 k-points) on 4 vCPUs (AMD EPYC).", "Together these used 29 vCPU-hours.", "Its runs, timed or not, include those on the perfect crystal."]}}